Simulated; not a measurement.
{"formula": "CaHPO4", "space_group": "P1", "property": "Seebeck coefficient against doping and temperature", "of": {"carriers": "holes"}, "method": {"name": "Boltzmann equation at a constant relaxation time, on r²SCAN's bands with spin–orbit coupling", "program": "The DFT code and BoltzTraP2 26.3.1", "known_error": "In our only tests with gaps over 1 eV in r²SCAN, on three oxides and TiCoSb, whose gaps reach 2.2 eV, it fell short of all 14 measured coefficients, typically by a third."}, "notes": ["BoltzTraP2 interpolated the bands from 131 k-points that symmetry leaves distinct, and misses further points near the edges by about 1 meV.", "Each mass is that of one parabolic band with as many holes and the same conductivity or Seebeck coefficient.", "The values without an axis are for grains of all orientations side by side. In so low a symmetry the axes are the conductivity's principal ones, which are found anew at each doping and temperature.", "While one sign of carrier conducts, the coefficient depends on how the relaxation time changes with energy, and not on its length. The second set of values has scattering in proportion to the density of states, which in doped crystals missed measurements by more, nearly always falling short, and sometimes had the wrong sign.", "Doping only moves the Fermi level in the static crystal's bands, which is crude at 10²¹ per cm³. Phonon drag and polarons are left out, and whether the crystal can be so doped or so heated isn't calculated.", "The remaining notes are on the crystal's structure and ground state.", "The gap in r²SCAN is typically 20 to 30% too narrow, by our tests."], "caution": "Some of these results are doubtful; see the notes after them.", "structure": {"cell": {"a": 6.63, "b": 6.913, "c": 7.003, "alpha": 75.92, "beta": 83.64, "gamma": 88.43}, "sites": [["Ca", "1a", 0, 0, 0], ["Ca", "1a", 0.1229, 0.4108, 0.5453], ["Ca", "1a", 0.395, 0.8995, 0.6055], ["Ca", "1a", 0.7236, 0.5485, 0.939], ["H", "1a", 0.3056, 0.2559, 0.218], ["H", "1a", 0.5622, 0.7005, 0.2961], ["H", "1a", 0.6759, 0.2366, 0.8138], ["H", "1a", 0.8261, 0.1736, 0.3173], ["P", "1a", 0.1833, 0.5012, 0.986], ["P", "1a", 0.5034, 0.9983, 0.0608], ["P", "1a", 0.6124, 0.4059, 0.4768], ["P", "1a", 0.9389, 0.9171, 0.5476], ["O", "1a", 0.0389, 0.6697, 0.0111], ["O", "1a", 0.0494, 0.0586, 0.6408], ["O", "1a", 0.0682, 0.3559, 0.9012], ["O", "1a", 0.0823, 0.7486, 0.5205], ["O", "1a", 0.2293, 0.3877, 0.2053], ["O", "1a", 0.3497, 0.9857, 0.9214], ["O", "1a", 0.3826, 0.5702, 0.8622], ["O", "1a", 0.4075, 0.0442, 0.252], ["O", "1a", 0.444, 0.2551, 0.5583], ["O", "1a", 0.5018, 0.6173, 0.4319], ["O", "1a", 0.6444, 0.816, 0.1], ["O", "1a", 0.6621, 0.177, 0.9615], ["O", "1a", 0.7299, 0.3813, 0.2838], ["O", "1a", 0.7374, 0.8486, 0.6676], ["O", "1a", 0.7601, 0.4045, 0.6313], ["O", "1a", 0.8982, 0.0382, 0.3293]], "relaxed_in": "r²SCAN", "starting_structure": "a calculated one from the Materials Project"}, "values": {"net_doping_per_cm3": [1e+18, 1e+19, 1e+20, 1e+21], "seebeck_coefficient_microvolt_per_K": {"300 K": [751, 553, 354, 148], "600 K": [785, 587, 388, 186], "900 K": [820, 622, 423, 225]}, "seebeck_coefficient_with_scattering_by_density_of_states_microvolt_per_K": {"300 K": [735, 536, 338, 142], "600 K": [788, 590, 392, 193], "900 K": [825, 627, 428, 231]}, "seebeck_coefficient_by_axis_microvolt_per_K": {"best conducting": {"300 K": [751, 552, 353, 147], "600 K": [767, 568, 369, 162], "900 K": [785, 587, 388, 184]}, "second": {"300 K": [749, 550, 351, 144], "600 K": [767, 568, 369, 163], "900 K": [936, 738, 540, 339]}, "third": {"300 K": [761, 563, 364, 164], "600 K": [922, 723, 526, 338], "900 K": [792, 593, 394, 192]}}, "conductivity_over_relaxation_time_1e18_per_ohm_m_s": {"300 K": [0.0017, 0.017, 0.16, 1.4], "600 K": [0.00098, 0.0098, 0.097, 0.86], "900 K": [0.00073, 0.0072, 0.072, 0.66]}, "conductivity_over_relaxation_time_by_axis_1e18_per_ohm_m_s": {"best conducting": {"300 K": [0.0036, 0.035, 0.35, 3.0], "600 K": [0.002, 0.02, 0.19, 1.7], "900 K": [0.0013, 0.013, 0.13, 1.1]}, "second": {"300 K": [0.0011, 0.011, 0.11, 0.94], "600 K": [0.00061, 0.0061, 0.06, 0.52], "900 K": [0.00049, 0.0049, 0.049, 0.51]}, "third": {"300 K": [0.00033, 0.0033, 0.032, 0.28], "600 K": [0.00035, 0.0035, 0.035, 0.36], "900 K": [0.0004, 0.004, 0.039, 0.35]}}, "fermi_level_below_the_valence_band_top_eV": {"300 K": [-0.19, -0.13, -0.07, 0.0], "600 K": [-0.41, -0.29, -0.17, -0.04], "900 K": [-0.65, -0.47, -0.29, -0.1]}, "conductivity_mass_in_electron_masses": {"300 K": [17, 17, 17, 20], "600 K": [29, 29, 29, 33], "900 K": [39, 39, 39, 42]}, "seebeck_mass_in_electron_masses": {"300 K": [7.4, 7.3, 7.2, 6.0], "600 K": [4.8, 4.8, 4.7, 4.3], "900 K": [4.2, 4.2, 4.2, 4.0]}, "highest_power_factor_over_relaxation_time_1e10_W_per_m_K2_s": {"300 K": 3.5, "600 K": 3.0, "900 K": 3.4}, "doping_at_that_power_factor_per_cm3": {"300 K": 5e+20, "600 K": 9e+20, "900 K": 1e+21}, "seebeck_coefficient_at_that_power_factor_microvolt_per_K": {"300 K": 205, "600 K": 200, "900 K": 225}, "gap_of_these_bands_eV": 6.22}, "ground_state": {"method": "r²SCAN", "program": "dft", "energy_above_hull_meV_per_atom": 0, "magnetic_order": "none"}, "notes_on_the_results": {"notes": ["The holes are so heavy that they may hop rather than move in bands, which the calculation assumes.", "The bands have a gap of 6.22 eV, against a gap of 6.22 eV without spin–orbit coupling.", "Within 0.3 eV of their top, the valence bands have maxima at Γ (one valley), at the zone-boundary point k = (0.5, 0, 0) (one valley, 0.17 eV lower) and at the zone-boundary point k = (0, 0.5, 0) (one valley, 0.26 eV lower). Here k is in the reciprocal axes of the conventional cell. Valleys with a barrier of under 15 meV between them count as one.", "The highest power factor is sought among the dopings of 10¹⁷ to 10²¹ per cm³ that give the coefficient the carriers' own sign, and leave the Fermi level within 0.5 eV of the gap. At 900 K it is still rising at one of those limits.", "The remaining notes are on the crystal's structure and ground state.", "Learned potentials relaxed some other structures of this formula and put them higher, and DFT didn't calculate them, so one may still be lower."]}, "run_times": {"this_property": ["r²SCAN+SOC single point with band energies, 3 runs (28 atoms, 36 k-points): from 39 s (bands at 7 k-points) to 1.8 min (bands at 81 k-points) on 16 vCPUs (AMD EPYC), summing to 4.0 min.", "BoltzTraP2, band interpolation and Boltzmann transport (28 atoms, 28 bands, 131 irreducible k-points): 8 s on 4 vCPUs (AMD EPYC).", "BoltzTraP2, band interpolation and search for valleys (28 atoms, 28 bands, 131 irreducible k-points): 4 s on 4 vCPUs (AMD EPYC).", "Together these used 65 vCPU-minutes."]}}